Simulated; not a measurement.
{"formula": "NaCd2PuO6", "space_group": "R3", "property": "orbital make-up of the electronic states", "method": {"name": "r²SCAN+U (U = 1 eV on Pu), with Löwdin's projections of the states", "program": "dft", "known_error": "We haven't tested it with a U on an f shell, and without a U another choice of orbitals often changes a share by 10 to 60% of itself, and typically moves a centre by 0.1 eV, or by 0.3 for an early metal's d and 0.7 for a metal's p."}, "notes": ["The DFT code projects the states on free atoms' orbitals, made orthogonal by Löwdin's method, and our own script averages over energy, so counts and shares are approximate.", "A shell's centre is the mean energy of the middle 80% of its filled states, over all its element's atoms, and its marks are the means around their 10% and 90% points. Its count includes its share of the bonds, so a formally empty shell has one too.", "What a shell has below the lowest energy that is counted, as in the 2s bands of N, O and F, is left out, so its count can be short.", "In our tests against measurement (in arXiv:1505.05245 and arXiv:2007.11150), r²SCAN put the d states of Zn and Cd 1.6 to 3.2 eV too high.", "Energies are from the valence-band top, and states are counted down to −12 eV, or −17 for Cd 4d. A shell may have gaps between its marks, so its centre is a mean and needn't be a level. Weight in a distant band can pull a mark far out, and the centre too.", "The U lowers the filled states of the shell that it acts on and raises the empty ones, so these figures depend on its size.", "In reality the 5f states of Pu are much changed by spin–orbit coupling and by correlation, which are left out, so their figures are only a rough guide.", "The shares of the highest filled and the lowest empty state are means over any states that are degenerate with them. Those within 0.3 eV can differ, since a flatter band nearby can outweigh that state.", "The rest of the states lies in shells that aren't named, such as most elements' outer s, or in no orbital, as between the atoms. Most metals' empty p shells aren't projected on, so their neighbours' counts and shares take in part of that weight.", "The d shell of Pu is wide enough to take in part of the neighbours' states, so its weight in the filled states can be too high.", "The remaining notes are on the crystal's structure and ground state.", "With spin–orbit coupling a gap in r²SCAN+U is usually too narrow, so it needn't be nearer the real one than the gap without.", "r²SCAN+U can choose the wrong magnetic order, or give one to a crystal that really has none."], "caution": "The crystal's structure or ground state is in some doubt; see the notes after the results.", "values": {"filled_shells": {"Cd 4d": {"electrons_per_atom": 9.9, "centre_eV": -6.49, "lower_mark_eV": -6.8, "upper_mark_eV": -5.1}, "Pu 6d": {"electrons_per_atom": 1.7, "centre_eV": -3.46, "lower_mark_eV": -5.4, "upper_mark_eV": -2.2}, "Pu 5f": {"electrons_per_atom": 4.7, "centre_eV": -1.85, "lower_mark_eV": -3.2, "upper_mark_eV": -0.8}, "O 2p": {"electrons_per_atom": 4.8, "centre_eV": -1.98, "lower_mark_eV": -4.3, "upper_mark_eV": -0.4}}, "shares_within_0.3_eV_of_the_valence_band_top_percent": {"O 2p": 85, "Cd 4d": 6, "Pu 5f": 5, "the rest": 5}, "shares_within_0.3_eV_of_the_conduction_band_bottom_percent": {"Pu 5f": 77, "O 2p": 18, "the rest": 5}, "shares_of_the_highest_filled_state_percent": {"O 2p": 82, "Pu 5f": 6, "Cd 4d": 5, "the rest": 7}, "shares_of_the_lowest_empty_state_percent": {"Pu 5f": 82, "O 2p": 9, "the rest": 9}, "other_spins_edge_below_the_valence_band_top_eV": 0.05, "other_spins_edge_above_the_conduction_band_bottom_eV": 0.26, "top_and_bottom_have_opposite_spins": true}, "structure": {"cell": {"a": 5.643, "c": 14.971}, "sites": [["Na", "3a", 0, 0, 0], ["Cd", "3a", 0, 0, 0.2112], ["Cd", "3a", 0, 0, 0.7223], ["Pu", "3a", 0, 0, 0.5112], ["O", "9b", 0.012, 0.7269, 0.5937], ["O", "9b", 0.0463, 0.3516, 0.1053]], "relaxed_in": "r²SCAN+U (U = 1 eV on Pu)", "starting_structure": "a calculated one from the Alexandria database"}, "ground_state": {"method": "r²SCAN+U", "program": "dft", "energy_above_hull_meV_per_atom": 86, "magnetic_order": "ferromagnetic", "kind_of_order_is_decided_in_this_method": false}, "notes_on_the_results": {"notes": ["The remaining notes are on the crystal's structure and ground state.", "The ground state's moments on plutonium are the spins alone, without the orbital moments that spin–orbit coupling brings. The real moments on plutonium, and their order, may be quite different, or they may vanish.", "The magnetic order is undecided, since the lowest states are too close to rank with confidence.", "The electrons with a U may settle in several states, and this is the lowest that a search found in this cell."]}, "run_times": {"this_property": ["r²SCAN+U single point with density of states (10 atoms, 6×6×6 k-mesh, 12×12×12 k-mesh for the density of states, spin-polarised): 2.0 min on 16 vCPUs (Intel Xeon)."]}}